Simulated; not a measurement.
{"step": "cyclo[C(CHCH)CHCHCHCH]* + O* → cyclo[C(CHC)CHCHCHCH]* + OH*", "face": "Mo(110)", "about": "Part of a network of reactions for the thermal atomic layer deposition of Mo on itself. The slab was cut from the crystal at rev-vdW-DF2's lattice (a = 3.149 Å), and is 6.7 Å thick, with its lowest 50% of atoms held. In rev-vdW-DF2's tests of this slab with Cl, CO and an adatom, a finer k-mesh than the energies' moved an energy of adsorption by up to 0.03 eV (1.5%), a wider cell (where the site was the same) by 0.02 eV (0.8%), and more held layers by 0.02 eV (0.9%), where the percentages are of those energies' mean size. ", "method": "Plane-wave PAW DFT in our DFT code. rev-vdW-DF2 made the structures and vibrations, from starts that learned potentials proposed, and r²SCAN+rVV10, optB88-vdW and RPBE are single points on those structures. optB88-vdW is close kin to rev-vdW-DF2, so their agreement shows little, and RPBE has no dispersion, so it binds large fragments too weakly. A star marks what is adsorbed. Each fragment is alone in its cell on a clean face, where a film that grows is crowded and rough. Energies are electronic, with no zero-point energy unless they say so. The slab is Mo64, with its lowest 32 atoms held, in a cell of 1.12 nm² by 22.5 Å, with a dipole correction. Its k-mesh is 2×2 shifted for structures and 3×3 for energies, which are extrapolated from a Gaussian smearing of 0.2 eV. Each energy had a search for lower electronic states. rev-vdW-DF2's also tested for a magnet, and the other methods have spin only where it found one. Wavenumbers are with the slab held still, so by the reduced mass the stretch of a bond to one of its atoms is too low, by up to about half where that atom is much the lighter. Reactants and products are each at their lowest found, and apart, from runs that aren't among those timed here. Atoms count as bonded within 1.22 times the sum of their covalent radii plus 0.1 Å, and hollows of different stacking aren't told apart.", "search": "The learned potential PET-MAD began 18 scans and 40 guesses with the bonds half made, and refined the lowest, which it also tried at 24 other places. Another learned potential climbed from 32 copies of the lowest tops. DFT tried 4 of the lowest paths, and a lower one may exist. Moves between sites and conformers are taken to be faster than the step. One calculator jumped between all these structures, which is the likely cause of any warning on its trajectory's energy.", "known_errors": ["Against 15 barriers of small molecules on Ru, Rh, Ir and NiAl, derived from measurements (three are those of functionals that match molecular beams, one of them RPBE), the mean absolute error was 0.41 eV (46% of the mean size) in rev-vdW-DF2, 0.50 (55%) in r²SCAN+rVV10, 0.35 (39%) in optB88-vdW and 0.16 (18%) in RPBE. On average rev-vdW-DF2 put the 7 from the gas 0.56 eV (77%) too low, the 5 splittings on the surface 0.29 eV (31%) too low and the 3 recombinations 0.28 eV (22%) too high. In rev-vdW-DF2, 29 differences between them of over 0.2 eV (0.87 on average) were 58% off, and 86% had the right sign. So rev-vdW-DF2 missed our pass mark (0.2 eV and 25%, with differences under 50% off and 85% right in sign). RPBE met it. Trends between faces are barely tested. No measured case had a halogen, a precursor or a large ligand, or was on Mo or a silicide.", "A random 162 steps were searched again on PET-MAD alone, about three times as hard and from another seed. In rev-vdW-DF2 its top was over 0.1 eV lower (about 14% of a typical barrier) in 24, and that much higher in 11. Only 10 of the lower ones were converged saddles that lead to the products, and those were at most 0.5 eV lower.", "As a test of the program alone, VASP made r²SCAN+rVV10 single points on the same structures for 1099 steps of smaller fragments without spin. Its barriers differed from our DFT code's by a mean 0.004 eV (0.6% of their mean size), and by at most 0.03."], "outcome": "The top is a saddle that was converged on DFT's forces, with a negative curvature along its mode. DFT relaxations from its two sides gave the structures before and after it. Those could stop at 0.05 eV/Å, so either may be a shelf and no true minimum.", "top_above_the_reactants_eV": {"rev-vdW-DF2": 1.3, "r²SCAN+rVV10": 1.4, "optB88-vdW": 1.33, "RPBE": 1.32, "range": "0.10 eV, 7% of their mean size (0.10 eV without RPBE)"}, "reaction_energy_eV": {"rev-vdW-DF2": 0.86, "r²SCAN+rVV10": 0.86, "optB88-vdW": 0.87, "RPBE": 0.87, "range": "0.01 eV, 1% of their mean size (0.01 eV without RPBE)", "signs": "agree"}, "rates": {"about": "By transition-state theory, at kT/h over the highest in free energy of the top and the two sides, with no tunnelling, diffusion or count of equivalent paths. Where two fragments meet, a constant is per site, and is to be multiplied by both coverages. The adsorbate's atoms vibrate harmonically on a rigid slab, with imaginary modes and those under 50 cm⁻¹ raised to that, which understates the entropy of what is loosely bound.", "°C": [200, 300, 400], "forward": {"rev-vdW-DF2_zero_point_change_to_the_top_eV": -0.09, "rev-vdW-DF2_prefactor_over_the_top_at_300_°C_per_s": "8.3e+12", "log10_rate_constant_per_s": {"rev-vdW-DF2": [0.0, 2.3, 3.9], "r²SCAN+rVV10": [-1.0, 1.4, 3.2], "optB88-vdW": [-0.3, 2.0, 3.7], "RPBE": [-0.2, 2.1, 3.8], "range": [1.0, 0.9, 0.7], "range_without_RPBE": [1.0, 0.9, 0.7]}}, "backward": {"rev-vdW-DF2_zero_point_change_to_the_top_eV": -0.11, "rev-vdW-DF2_prefactor_over_the_top_at_300_°C_per_s": "5.1e+12", "log10_rate_constant_per_s": {"rev-vdW-DF2": [9.2, 9.9, 10.3], "r²SCAN+rVV10": [8.2, 9.0, 9.6], "optB88-vdW": [9.0, 9.6, 10.1], "RPBE": [9.1, 9.8, 10.2], "range": [1.0, 0.9, 0.7], "range_without_RPBE": [1.0, 0.9, 0.7]}}}, "in_rev-vdW-DF2": {"apart": {"cyclo[C(CHCH)CHCHCHCH]*": "C to 3 Mo; C to 2 Mo (×3); C to 1 Mo (×3)", "O*": "O to 3 Mo", "cyclo[C(CHC)CHCHCHCH]*": "C to 3 Mo; C to 2 Mo (×3); C to 1 Mo (×3)", "OH*": "O to 3 Mo"}, "along_the_path": {"before": {"eV_against_the_top_on_the_structures_mesh": -1.08, "parting_C1–H2_Å": 1.13, "forming_H2–O14_Å": 2.16, "bonded": "C to 3 Mo; H to 1 Mo; C to 1 Mo (×3); C to 2 Mo (×3); O to 3 Mo"}, "top": {"eV_against_the_top_on_the_structures_mesh": 0.0, "parting_C1–H2_Å": 1.56, "forming_H2–O14_Å": 1.21, "bonded": "C to 3 Mo; H to 1 Mo; C to 1 Mo (×4); C to 2 Mo (×2); O to 3 Mo"}, "after": {"eV_against_the_top_on_the_structures_mesh": -0.29, "parting_C1–H2_Å": 2.46, "forming_H2–O14_Å": 0.98, "bonded": "C to 3 Mo; C to 1 Mo (×4); C to 2 Mo (×2); O to 2 Mo"}}, "at_the_top": {"bonds_to_the_slab_Å": {"C1–Mo(s)": [2.1, 2.19, 2.27], "H2–Mo(s)": [2.01], "C3–Mo(s)": [2.22], "C5–Mo(s)": [2.5], "C6–Mo(s)": [2.21], "C8–Mo(s)": [2.41, 2.56], "C10–Mo(s)": [2.51, 2.52], "C12–Mo(s)": [2.27], "O14–Mo(s)": [2.11, 2.12, 2.25]}, "own_bonds_Å": {"C1–C3": 1.45, "C3–C5": 1.45, "C5–C6": 1.45, "C6–C8": 1.46, "C8–C10": 1.47, "C5–C12": 1.48, "C10–C12": 1.46, "H2–O14": 1.21}, "bader_charge_e": -2.41, "bader_charges_e": {"C1": -0.85, "C3": -0.15, "C5": -0.12, "C6": -0.2, "C8": -0.23, "C10": -0.24, "C12": -0.21, "O14": -1.12}, "work_function_eV": {"clean": 4.84, "with_it": 4.31}, "d_band_centre_of_the_bonded_atoms_when_clean_eV": -0.21, "largest_move_of_a_slab_atom_Å": 0.14, "wavenumbers_cm-1": "1365i 130 156 204 230 304 309 333 359 382 451 468 515 548 568 572 648 663 693 732 756 767 860 880 895 925 956 1014 1116 1124 1176 1227 1259 1278 1302 1355 1448 3025 3066 3070 3090 3102", "structure_Å": "C1 0.00 0.00 1.49; H2 -1.54 0.10 1.77; C3 1.06 0.65 2.24; H4 0.88 1.55 2.84; C5 2.38 0.04 2.23; C6 2.60 -1.39 2.27; H7 1.91 -2.08 2.75; C8 4.04 -1.61 2.17; H9 4.50 -2.51 2.57; C10 4.72 -0.31 2.19; H11 5.70 -0.18 2.64; C12 3.68 0.73 2.26; H13 3.84 1.67 2.79; O14 -2.69 0.06 1.41; Mo(s) 1.49 0.97 0.08; Mo(s) -0.14 -1.57 0.10; Mo(s) -1.23 1.10 0.05; Mo(s) 2.56 -1.63 0.08; Mo(s) 5.23 -1.57 0.08; Mo(s) 4.30 1.00 0.09; Mo(s) -2.89 -1.56 0.07; Mo(s) -3.94 1.09 0.03"}}, "run_times": ["a search for a fragment's poses with the learned potential PET-MAD (77 atoms): 408 s on 16 vCPUs (AMD EPYC).", "a search for a step's saddles with the learned potential PET-MAD (78 atoms): 1,178 s on 16 vCPUs (AMD EPYC).", "rev-vdW-DF2 search for a saddle and its ends in our DFT code, with the learned potential PET-MAD choosing the steps, 2 runs (78 atoms): 337 to 611 s each on 16 vCPUs (AMD EPYC).", "rev-vdW-DF2 relaxation of a slab in our DFT code (64 atoms): 29 s on 16 vCPUs (AMD EPYC).", "rev-vdW-DF2 single point on a slab in our DFT code, with a search for lower electronic states, 3 runs (64 to 78 atoms): 19 to 676 s each on 16 vCPUs (AMD EPYC, Intel Xeon).", "r²SCAN+rVV10 single point on a slab in our DFT code, with a search for lower electronic states, 2 runs (64 to 78 atoms): 123 to 133 s each on 16 vCPUs (AMD EPYC).", "optB88-vdW single point on a slab in our DFT code, with a search for lower electronic states, 2 runs (64 to 78 atoms): 37 to 44 s each on 16 vCPUs (AMD EPYC).", "RPBE single point on a slab in our DFT code, with a search for lower electronic states, 2 runs (64 to 78 atoms): 32 to 55 s each on 16 vCPUs (AMD EPYC).", "searches for saddles and their ends with a learned potential, and not DFT (78 atoms): 14 s on one shared H100.", "rev-vdW-DF2 force constants of an adsorbate by finite differences in our DFT code, 3 runs (78 atoms): 381 to 458 s each on 16 vCPUs (AMD EPYC)."]}